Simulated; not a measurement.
{"formula": "BaGd2ZnO5", "space_group": "Pnma", "property": "the electronic and static permittivities, Born charges and optical vibrations at Γ", "method": {"name": "the dielectric response, starting from the crystal as relaxed in PBEsol", "program": "our DFT code", "run_in": "PBEsol", "as_run": ["Our DFT code calculated the response to a field and the vibrations at Γ by perturbation theory in PBEsol, for the relaxed crystal, in its magnetic order."], "by_quantity": ["birefringence: PBEsol, of the electrons alone, at long wavelengths; in size", "refractive index: PBEsol, of the electrons alone, at long wavelengths"], "in_general": "Perturbation theory gives the electronic permittivity and, except in most magnets, the Born charges. Where it can't take the ground state's functional, another stands in. Harmonic vibrations give the ions' part. Against measurements, r²SCAN's electronic permittivity was typically 5% off (HSE06's 2%), at worst 31% high or 66% low, and the top frequency 3%. Across 120 crystals, r²SCAN's static permittivity was typically 4% off below 20, and 21% above. Our DFT code gives the electrons' response and force constants. A repeat uses VASP. Our own scripts take slopes where runs give only forces or Berry phases, impose symmetry and sum rules, find the modes, and apply Gonze and Lee's formulas."}, "notes": ["Our DFT code calculated the response to a field and the vibrations at Γ by perturbation theory in PBEsol, for the relaxed crystal, in its magnetic order."], "values": {"electronic_permittivity": 4.92, "static_permittivity": 23.8, "refractive_index": 2.218, "birefringence": 0.033, "lowest_optical_vibration_at_Γ_in_cm⁻¹": 51, "highest_vibration_at_Γ_without_the_longitudinal_shift_in_cm⁻¹": 581, "highest_vibration_at_Γ_with_the_longitudinal_shift_in_cm⁻¹": 581}, "structure": {"cell": {"a": 12.377, "b": 5.724, "c": 7.097}, "sites": [["Ba", "4c", 0.0994, 0.25, 0.0771], ["Gd", "4c", 0.2074, 0.25, 0.6193], ["Gd", "4c", 0.4253, 0.25, 0.8993], ["Zn", "4c", 0.3494, 0.25, 0.3086], ["O", "4c", 0.4011, 0.25, 0.5708], ["O", "8d", 0.0649, 0.5042, 0.6683], ["O", "8d", 0.2243, 0.0032, 0.3555]], "relaxed_in": "PBEsol", "starting_structure": "a measured one from the Crystallography Open Database"}, "notes_on_the_results": {"notes": ["Electronic permittivity ε∞, with the ions held: 5.00 along a, 4.91 along b and 4.85 along c, with a mean of 4.92. Well below the gap and above the vibrations, the mean gives a refractive index of 2.218, and the birefringence is 0.033.", "Born charges in e, as means over directions, with their range over an element's sites: Ba +2.84, Gd +3.87 to +3.94, Zn +2.11, O −2.59 to −2.52.", "Static permittivity, with the ions free and the cell held: 22.1 along a, 27.1 along b and 22.1 along c, with a mean of 23.8. Of the 18.8 that the ions add to the mean, 2.33 comes from the vibration at 284 cm⁻¹ (kinetic energy 79% O and 13% Zn), 2.22 from that at 78 cm⁻¹ (56% O and 34% Ba) and 2.12 from that at 200 cm⁻¹ (88% O). The lowest vibration that adds 0.1 or more is at 65 cm⁻¹ (75% Ba and 21% Gd), and adds 0.38. The polar vibrations' mean frequency, weighted by what each adds and taken over inverse squares, is 131 cm⁻¹.", "Optical vibrations at Γ, without the longitudinal shift, run from 51 to 581 cm⁻¹, and number 105. The lowest one's kinetic energy is 51% Gd, 24% O and 17% Ba, and the highest one's 99% O. With the field that a long polar wave brings, the highest frequency in any direction is 581 cm⁻¹."]}, "run_times": {"this_calculation": ["Our DFT code, PBEsol DFPT Γ-point phonons, permittivity and Born charges with their ground state (36 atoms, 36 k-points, 144-point k-mesh for the field's response in a reduced basis, spin-polarised): 88 min on 16 vCPUs (Intel Xeon)."]}}